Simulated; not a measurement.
{"formula": "La2FeRh3As4", "space_group": "P-4m2", "property": "Bader charges", "method": {"name": "r²SCAN, with Bader's analysis of the density", "program": "our DFT code", "known_error": "In our tests on over 100 crystals, our DFT code's and VASP's mean charges of an element differed by 0.01 e in the median, and by about 0.3 e at most, in perchlorates, where our DFT code's match a calculation with all the electrons."}, "notes": ["Sites are numbered by element in the order of the structure's list, and are given only where an element's atoms differ by 0.05 e or more.", "A Bader charge is not an oxidation state: in a salt it's usually smaller, and in an alloy it also counts how the atoms share the space.", "Our own script averages the atoms' charges, and gives any maximum of the density on a bond between two like atoms of a non-metal or metalloid to those atoms.", "Electrons between the atoms, as in an electride, count as an atom's unless the density has a maximum there.", "The remaining notes are on the crystal's structure and ground state.", "r²SCAN puts the magnetic metals Cr, Fe and Co too low in energy beside many of their compounds, so one that has been made can seem unstable, most of all where that element is among its competing phases.", "r²SCAN can give a metal moments that are too large, or that the real one lacks, and can choose the wrong order."], "structure": {"cell": {"a": 4.354, "c": 9.838}, "sites": [["La", "2g", 0, 0.5, 0.2575], ["Fe", "1a", 0, 0, 0], ["Rh", "1b", 0.5, 0.5, 0], ["Rh", "2g", 0, 0.5, 0.6151], ["As", "1c", 0.5, 0.5, 0.5], ["As", "1d", 0, 0, 0.5], ["As", "2g", 0, 0.5, 0.8703]], "relaxed_in": "r²SCAN", "starting_structure": "a calculated one from the Alexandria database"}, "values": {"mean_charges_e": {"La": 1.59, "Fe": 0.45, "Rh": -0.57, "As": -0.48}, "charges_of_unlike_sites_e": {"As1": -0.25, "As2": -0.25, "As3": -0.71}, "mean_basin_volumes_Å3": {"La": 21.0, "Fe": 13.6, "Rh": 18.6, "As": 18.8}}, "ground_state": {"method": "r²SCAN", "program": "our DFT code", "energy_above_hull_meV_per_atom": 53, "magnetic_order": "antiferromagnetic"}, "run_times": {"this_property": ["Our DFT code, r²SCAN single point with Bader charges (20 atoms, 256 k-points, spin-polarised): 2.1 min on 16 vCPUs (AMD EPYC)."]}}